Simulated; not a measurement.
{"formula": "YCo4Al", "space_group": "P-6m2", "property": "magnetic ground state among collinear orders", "method": {"name": "r²SCAN", "program": "dft", "known_error": "On metals of V to Ni other than oxides and halides in our tests, it told rightly whether a magnet has a net moment or is an antiferromagnet in 82 of 96, made strong magnets' net moments 14% too large on average, and gave moments to 13 of 22 that have no magnetic order. Its competing phases and elements may have used any of our builds. Put on one zero, their energies agreed within 0.13 meV per atom in nine of ten, but about one magnetic run in fifty ended in another state."}, "notes": ["The moments are spins alone, and a site's is that within a sphere whose radius is about 0.4 of its atom's shortest bond.", "A label such as Co1 counts that element's sites, in the structure's order.", "Moments that are too large can reverse the polarisation's sign, as they do in iron.", "r²SCAN puts the magnetic metals Cr, Fe and Co too low in energy beside many of their compounds, so one that has been made can seem unstable, most of all where that element is among its competing phases.", "In our tests r²SCAN made most magnetic metals' net moments too large, a few by over half. A weak moment can be several times too large, and even a large one may not be real."], "caution": "Some of these results are doubtful; see the notes after them.", "values": {"magnetic_order": "ferromagnetic", "kind_of_order_is_decided_in_this_method": true, "net_moment_μB_per_formula_unit": 5.46, "magnetisation_T": 0.74, "site_moments_μB": {"Y": -0.25, "Co1": 1.82, "Co2": 1.62, "Al": -0.06}, "spin_polarisation_at_fermi_level_percent": -42, "list_of_orders": [{"order": "parallel spins", "energy_meV_per_magnetic_atom": 0}, {"order": "spins opposed in none of the Co1–Co2 pairs at 2.41 Å and 2/3 of the Co2–Co2 pairs at 2.57 Å", "energy_meV_per_magnetic_atom": 75}, {"order": "spins opposed in half of the Co1–Co2 pairs at 2.41 Å and none of the Co2–Co2 pairs at 2.57 Å", "energy_meV_per_magnetic_atom": 116}]}, "measured": ["Measured on YCo4Al (alloy, P6/mmm): saturation moment per atom 0.7 μB (4 K, magnetisation to 9 T)."], "structure": {"cell": {"a": 5.041, "c": 3.885}, "sites": [["Y", "1a", 0, 0, 0], ["Co", "1c", "1/3", "2/3", 0], ["Co", "3k", 0.497, 0.503, 0.5], ["Al", "1e", "2/3", "1/3", 0]], "relaxed_in": "r²SCAN", "starting_structure": "a calculated one from the Materials Project"}, "ground_state": {"method": "r²SCAN", "program": "dft", "energy_above_hull_meV_per_atom": 76}, "notes_on_the_results": {"notes": ["By their coarse meshes of k-points, the list's energies can be several meV off.", "The polarisation is averaged over about 0.1 eV, and is negative since it favours the minority spin.", "The opposed moments on Y are too small to count in the order's name, and over 0.5 μB they would make it ferrimagnetic.", "This is the lowest state found from 11 collinear starts. The list's distances and energies, per Co, are from rougher runs with fewer k-points, on the structure relaxed from parallel spins. With the two compared states relaxed and with the full k-points, the best other state lies 66 meV per Co higher. The list leaves out further states, from +160 up."]}}